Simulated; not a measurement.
{"formula": "Ni2PtTe6", "space_group": "C2/m", "property": "optical response and colour of a metal", "method": {"name": "r²SCAN+rVV10", "program": "dft", "known_error": "In our tests on 21 metals, its reflectance near 633 nm missed the measured one by 4 percentage points in the median, but by 19 to 28 in copper, TiN and AuAl₂, and in an earlier test by 38 in VN."}, "notes": ["The spectrum is that of independent particles, without local fields or spin–orbit coupling. The free electrons' damping isn't calculated, but taken as 0.1 eV. The transitions between bands are smeared by 0.1 eV, and their lifetimes, which would smooth peaks and dips, are left out.", "A reflectance is a flat surface's at normal incidence, and the colour is that of its mirror reflection in daylight. They and ε are means over polarisations. The film is free-standing and has that mean ε, and the sunlight is AM1.5G. The sphere is far smaller than the wavelength, and a value for a range is a mean over photon energy.", "Local fields would change ε most for light polarised perpendicular to its layers.", "The lowest plasmon is taken as the first energy at which ε₁ rises through zero with an ε₂ under 2, or under 5 if that zero is sharp. The strongest peak of energy loss can lie far higher. Over 8 eV ε₁ often grazes zero, so the plasmon can be many eV wide, and another zero could have counted. Its energy hasn't been tested against measurement."], "structure": {"cell": {"a": 12.595, "b": 3.919, "c": 8.579, "beta": 95.18}, "sites": [["Ni", "4i", 0.3303, 0, 0.6664], ["Pt", "2a", 0, 0, 0], ["Te", "4i", 0.1418, 0, 0.5222], ["Te", "4i", 0.1998, 0, 0.1428], ["Te", "4i", 0.4759, 0, 0.2067]], "relaxed_in": "r²SCAN+rVV10", "starting_structure": "a calculated one from the Alexandria database"}, "values": {"unscreened_plasma_energy_of_free_electrons_eV": 4.11, "least_unscreened_plasma_energy_over_polarisations_eV": 3.99, "polarisation_of_plasmon_and_onset": "none, as they are those of the mean ε", "lowest_plasmon_eV": 18.54, "interband_onset_eV": null, "reflectance_percent": {"450 nm": 60, "550 nm": 66, "633 nm": 67, "650 nm": 66}, "permittivity_at_633_nm": {"ε1": -11, "ε2": 25}, "interband_ε2": {"0.5 eV": 64, "0.75 eV": 47, "1 eV": 42, "1.25 eV": 35, "1.5 eV": 32, "2 eV": 24, "3 eV": 9.0, "5 eV": 6.0}, "plasmonic_quality_−ε1/ε2_at_633_nm": 0.44, "colour_CIELAB": {"L*": 85, "a*": -1, "b*": 5, "C*": 5}, "sunlight_absorbed_by_an_opaque_piece_percent": 35, "daylight_through_a_10_nm_film_percent": 22, "width_of_hyperbolic_range_eV": 0.0, "absorption_of_a_small_sphere_in_water_um2_per_um3": {"400 to 700 nm": 18, "700 to 1350 nm": 4.1}, "mean_interband_ε2_from_800_to_2500_nm": 42}, "ground_state": {"method": "r²SCAN+rVV10", "program": "dft", "energy_above_hull_meV_per_atom": 6, "magnetic_order": "none"}, "notes_on_the_results": {"notes": ["The free electrons' plasma energy is 4.11 eV (4.2 at 37° from a, 4.2 along b and 4.0 at 43° from c). The mean ε₁ first rises through zero at 5.77 eV, but with an ε₂ of 5.3 that is too damped to count as a plasmon. The lowest zero that is sharp, or has little loss, is the plasmon at 18.54 eV.", "The mean ε₂ of the transitions between bands is already over 1 at 0.3 eV, the lowest energy that is looked at, so no onset is given. A clear window, in which it stays under 1 just above the plasmon, is looked for only where the plasmon lies under 5 eV.", "At 633 nm, depending on the polarisation, the reflectance runs from 63 to 69%, a contrast of 6 points.", "The absorption of a small sphere of it in water has no strong, clear peak between 0.5 and 5 eV, but rises to 77 μm² per μm³ by 5 eV. The sphere's plasmon needs ε₁ near −3.5 and a small ε₂.", "From 5.30 eV to 6.28 eV, ε₁ is negative for one polarisation and positive for another, and that is the widest of several such stretches. But to count as hyperbolic it has to be larger in size than ε₂ in both, and no such range is 0.05 eV wide. Within that stretch it comes nearest at 5.92 eV, where ε is −1.2 + 4.9i at 27° from a and 1.1 + 5.9i at 32° from c."]}, "run_times": {"this_property": ["r²SCAN+rVV10 single point with independent-particle optics (9 atoms, 324 k-points, 152 bands, k·p interpolation between the k-points): 65 s on 16 vCPUs (AMD EPYC)."]}}